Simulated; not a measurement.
{"formula": "Na(NO3)2(O2)", "space_group": "P-1", "property": "relaxed structure and formation energy", "method": {"name": "r²SCAN+rVV10", "program": "dft", "known_error": "On layered crystals in our tests, it missed measured formation enthalpies by 0.08 eV per atom and volumes by 1.9% on average. Its competing phases and elements may have used any of our builds. Put on one zero, their energies agreed within 0.13 meV per atom in nine of ten, but about one magnetic run in fifty ended in another state."}, "notes": ["The hull is built from a list of measured and predicted phases of these elements, in the same method. Most of those were relaxed by a learned potential and then loosely by DFT, which in a few left the potential's cell as it was.", "A label such as O1 counts that element's sites, in the structure's order.", "The formation energy is relative to bcc Na, N₂ molecules and O₂ molecules.", "Our list of phases has no other structure of this formula, so none was compared.", "Its gap is called direct or indirect in the zone of the magnetic cell, which is twice as large as the crystal's primitive cell and folds its bands.", "Where the moments lie on non-metals, the gap in r²SCAN+rVV10 can be far narrower than a hybrid functional's.", "r²SCAN+rVV10 can choose the wrong magnetic order, or give one to a crystal that really has none."], "caution": "Some of these results are doubtful; see the notes after them.", "structure": {"cell": {"a": 3.632, "b": 4.811, "c": 8.305, "alpha": 101.13, "beta": 85.56, "gamma": 107.42}, "sites": [["Na", "1a", 0, 0, 0], ["N", "2i", 0.4209, 0.4929, 0.7809], ["O", "2i", 0.1903, 0.2397, 0.7716], ["O", "2i", 0.36, 0.9183, 0.5225], ["O", "2i", 0.3955, 0.6913, 0.8999], ["O", "2i", 0.3236, 0.4506, 0.3257]], "relaxed_in": "r²SCAN+rVV10", "before_relaxation": {"source": "a calculated one from the Alexandria database", "space_group": "P-1", "cell": {"a": 3.823, "b": 5.012, "c": 9.882, "alpha": 97.47, "beta": 92.68, "gamma": 106.9}, "sites": [["Na", "1a", 0, 0, 0], ["N", "2i", 0.3336, 0.5141, 0.8109], ["O", "2i", 0.099, 0.282, 0.8172], ["O", "2i", 0.3542, 0.9322, 0.5176], ["O", "2i", 0.3834, 0.7177, 0.9093], ["O", "2i", 0.4812, 0.4516, 0.2893]]}}, "values": {"formation_energy_eV_per_atom": -0.494, "energy_above_hull_meV_per_atom": 65, "cohesive_energy_eV_per_atom": 3.54, "band_gap_eV": 0.47, "gap_is_direct": true, "least_direct_gap_eV": 0.47, "density_g_per_cm3": 2.19, "volume_Å3_per_atom": 12.35, "magnetic_order": "antiferromagnetic", "kind_of_order_is_decided_in_this_method": true, "net_moment_μB_per_formula_unit": 0.0, "dimensions_of_bonding": 2, "is_polar": false, "nearest_neighbours_Å": {"O–O": 1.17, "N–O": 1.24, "Na–O": 2.36}, "neighbours": {"Na": "6 O at 2.36 Å [NaO₆ octahedron, angles 79 to 101°; 2 more O at 3.18 Å]", "N": "3 O (1 at 1.24 and 2 at 1.25 Å)", "O1": "1 N at 1.25 Å and 1 Na at 2.36 Å", "O2": "1 O at 1.17 Å", "O3": "1 N at 1.25 Å and 2 Na at 2.36 Å", "O4": "1 N at 1.24 Å"}, "shortest_distances_of_other_pairs_Å": {"Na–Na": 3.63}, "lowest_mixture_of_other_formulas": [{"formula": "NaNO3", "space_group": "R-3c", "share_of_atoms": 0.455, "formation_energy_eV_per_atom": -1.05, "structure_is_from": "the Materials Project"}, {"formula": "O2", "space_group": "C2/m", "share_of_atoms": 0.273, "formation_energy_eV_per_atom": -0.068, "structure_is_from": "the Materials Project"}, {"formula": "N2O4", "space_group": "Im-3", "share_of_atoms": 0.273, "formation_energy_eV_per_atom": -0.233, "structure_is_from": "the Materials Project"}], "energy_above_that_mixture_meV_per_atom": 65}, "notes_on_the_results": {"notes": ["DFT reaches this structure both by itself and after a learned potential has taken the relaxation's first steps. No distortion of lower symmetry was looked for, except any that an order of spins or orbitals brings, so the crystal may be unstable against one.", "The crystal's relaxation moved far from the starting structure.", "Through its 6 O, Na shares edges with 2 Na, and corners with 6 N. Through its 3 O, N shares corners with 3 Na.", "The strongest bonds, judged by their lengths, form layers and separate O₂ groups, and the shortest contact between those is O–O at 2.49 Å."]}, "run_times": {"relaxation_and_ground_state": ["The learned potential PET-MAD, first guess at the structure, which DFT may not use (11 atoms): 21 s on 4 vCPUs (AMD EPYC).", "r²SCAN+rVV10 single point, 44 runs: from 4 s (11 atoms, 144 k-points, light settings) to 45 s (11 atoms, 224 k-points, spin-polarised, light settings) on 16 vCPUs, summing to 9.2 min.", "r²SCAN+rVV10 relaxation, 22 runs (spin-polarised): from 6 s (22 atoms, 72 k-points, 2 steps) to 3.7 min (22 atoms, 120 k-points, 16 steps) on 16 vCPUs, summing to 14 min.", "r²SCAN+rVV10 single point with band energies, 2 runs (22 atoms, 160 k-points, spin-polarised): 15 s (bands at 250 k-points) and 15 s (bands at 7 k-points) on 16 vCPUs.", "Together these used 6.2 vCPU-hours."]}}